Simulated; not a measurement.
{"film": "amorphous Zn₂SiO₄", "guest": "Zr", "charge": "+4", "method": "Plane-wave PAW DFT in our DFT code, at Γ, in fixed periodic cells with one added atom of the guest. Many starts were proposed by a learned potential, and r²SCAN found every structure here, with a cutoff of 330 eV, coarse grids and a held total spin. Energies are single points at those structures, with a free spin and the program's search for lower electronic states, in r²SCAN, r²SCAN+rVV10 and PBEsol at 570 eV, and in HSE06 and DD-PBE0 at 510 eV. (The cutoffs are smooth, and the program's warnings quote their upper ends, 10% higher.) Another method may prefer another site, spin or path than r²SCAN's. DD-PBE0 is PBE0 with 1/ε∞ of exact exchange, here 0.32. A full shell with a wide gap was tested for a magnetic state only in r²SCAN. There is no spin–orbit coupling, and no thermal or zero-point term. A cell's highest filled and lowest empty Kohn–Sham levels are given where they lie at the guest, shifted for its images, which can put them outside the gap.", "cells": "The film is modelled by 5 periodic cells, with no surface, which were chosen from 8 for a low energy and a wide gap. They were quenched from the melt, with springs to keep hot anions from pairing: 5 by the learned potential NEP89, under 1 GPa, at a median of about 8 K/ps. The learned potential PET-MAD-S 1.6 then annealed each briefly and kept whichever of 320 or more local disturbances lowered it, and r²SCAN+rVV10 relaxed it to zero stress. This record uses 2 of them.", "check_against_measurements": "This film and charge haven't been checked. In the method's main check, which it missed, singly charged ions' barriers in SiO₂ and As₂Se₃ were about a quarter too low. Six looser comparisons were from 56% too low to 31% too high, and four disputed or doubtful measurements were missed by factors of 2 to 9.", "known_errors": "Cells' barriers scatter by a median 21% of their mean. A missed chain leaves a barrier too high, and a missed site too low. Searched twice as hard from another seed, 11 barriers under 2.8 eV moved by a mean of 7% (37% at worst). Higher ones are usually too high: 11 moved by a mean of 12% (39% at worst), mostly downwards. The RPA, at r²SCAN's structures, differed from 113 full shells' barriers by a mean of 4%, and VASP's r²SCAN from 14 barriers by 1%. In cells four times as large, 9 barriers at charge +1 moved by a mean of 1.4%, and 3 other saddles weren't found again. Real films have rarer and deeper traps, and other defects, than a few small cells do.", "film_alone": {"atoms_in_a_cell": {"O": 64, "Si": 16, "Zn": 32}, "density_g_per_cm3": 4.56, "r²SCAN_permittivity_at_Γ_as_a_median_of_three_cells": {"static": 9.92, "optical": 3.15}, "gap_at_Γ_eV": {"r²SCAN": 2.85, "r²SCAN+rVV10": 2.79, "PBEsol": 2.27, "HSE06": 4.15, "DD-PBE0": 5.62}}, "definitions": "A cell's barrier is the highest top on the lowest chain of hops found that takes the guest from its lowest site to a site at least 10 Å away, and counts from the lowest site. The search, in r²SCAN, pulled the guest from the low sites in many directions, ran elastic bands between some of them, converged the saddles that mattered, and relaxed to both sides of each. The other methods were run only at the first site and r²SCAN's one or two highest tops, so they can miss their own highest. It's that atom's own barrier, with no field and no other defect. The charge is the whole cell's, and the barrier has no correction for its images. The film's strain energy is that of its atoms as they stand, with the guest taken away, over the untouched film. Its lasting change compares the last site with the first, each emptied and relaxed. Two of the film's atoms count as bonded up to 0.33 Å over their covalent radii's sum, unless both are Si, Ge, B or P and they share two or more N, O or C neighbours. A bond is listed as broken or made only if their distance also changes by over 0.5 Å, and a metal's contacts with metals, Si or Ge aren't listed.", "this_charge's_mean_energy_over_the_stablest_at_mid-gap_eV": {"r²SCAN": 0.0, "HSE06": 0.0}, "mean_barrier_eV": {"r²SCAN": 4.35, "r²SCAN+rVV10": 4.34, "PBEsol": 4.02, "HSE06": 4.48, "DD-PBE0": 4.56}, "methods_spread_percent_of_r²SCAN's": 12, "methods_agree_on_the_cells'_order": true, "rates": {"about": "log₁₀ of the rate a second of such a move, from each method's mean barrier, with an assumed prefactor of 10¹³ a second, no field, and the film and the charge unchanged. An error of 0.2 eV is 1.5 powers of ten at 400 °C.", "100 °C": {"r²SCAN": -45.8, "r²SCAN+rVV10": -45.6, "PBEsol": -41.3, "HSE06": -47.5, "DD-PBE0": -48.6, "r²SCAN's_slowest_and_fastest_cells": [-57.1, -34.3]}, "400 °C": {"r²SCAN": -19.6, "r²SCAN+rVV10": -19.5, "PBEsol": -17.1, "HSE06": -20.5, "DD-PBE0": -21.1, "r²SCAN's_slowest_and_fastest_cells": [-25.8, -13.2]}}, "by_cell": {"cell 1": {"search": "251 pulls and 9 bands met 202 sites and 14 converged saddles, in 15,041 force calls, of which the last 5,535 gained little or nothing.", "barrier_eV": {"r²SCAN": 5.19, "r²SCAN+rVV10": 5.16, "PBEsol": 4.76, "HSE06": 5.4, "DD-PBE0": 5.5}, "r²SCAN": {"lowest_site": {"film's_bonds_changed": {"broken": {"Zn–O": 31}, "made": {"Zn–O": 26}}, "neighbours_Å": "O 2.07, O 2.07, O 2.08, O 2.14, O 2.20, O 2.29", "guest's_Bader_charge_e": 2.77, "cell's_moment_μB": 0, "film's_strain_energy_eV": 8.48, "atoms_within_3.6_Å_of_the_guest_xyz": "O 0.25 1.41 -1.49; O -0.43 -1.02 -1.75; O 1.06 1.17 1.35; O -1.80 -0.80 0.84; O 1.98 -0.88 -0.42; O -1.52 1.68 0.31; O 1.20 -2.17 1.75; Zn -0.24 2.88 1.10; Zn -0.70 0.42 -3.11; Zn -2.78 0.86 1.51; Si 1.59 1.99 -2.18; Si 3.23 -0.11 -1.11; Si 0.24 -2.30 -2.55; Zn -2.45 2.10 -1.33; Zn 2.04 -2.92 -0.14; Si -2.60 -2.22 1.01; Si 2.17 1.32 2.54"}, "highest_top": {"distance_from_the_lowest_site_Å": 3.7, "film's_bonds_changed_since_then": {"broken": {"Zn–O": 7}, "made": {"Zn–O": 9}}, "neighbours_Å": "O 1.99, O 2.03, O 2.13, O 2.14, O 2.28, O 2.35", "guest's_Bader_charge_e": 2.7, "cell's_moment_μB": 0, "film's_strain_energy_eV": 9.97, "atoms_within_3.6_Å_of_the_guest_xyz": "O 0.59 0.02 -1.90; O -1.88 0.75 -0.15; O -0.96 -1.81 -0.57; O 1.83 -1.11 0.11; O 1.17 1.26 1.50; O 0.13 -1.12 2.06; Zn -0.42 1.06 2.67; Si 1.65 -1.79 1.66; Zn 2.88 0.65 -0.48; Zn 1.46 -2.10 -1.61; Zn -2.19 0.81 -2.09; O -0.67 2.15 -2.34; Si -2.65 1.82 0.85; Si 0.33 1.14 -3.11; O 2.25 2.41 -0.75; O -2.30 1.17 2.33; Si -1.88 -2.26 -1.92; Zn -1.72 -2.97 0.93"}, "hops": [{"top_eV": 5.19, "neighbours_at_the_top_Å": "O 1.99, O 2.03, O 2.13, O 2.14, O 2.28, O 2.35", "next_site_eV": 3.52, "neighbours_there_Å": "O 2.03, O 2.10, O 2.10, O 2.16, O 2.20, O 2.28", "guest_moves_Å": 4.0, "film's_largest_move_Å": 2.3, "lesser_sites_passed": 1}, {"top_eV": 4.43, "neighbours_at_the_top_Å": "O 2.01, O 2.03, O 2.04, O 2.23, O 2.32, O 2.45", "next_site_eV": 2.25, "neighbours_there_Å": "O 2.01, O 2.02, O 2.03, O 2.09, O 2.18", "guest_moves_Å": 1.6, "film's_largest_move_Å": 2.3, "lesser_sites_passed": 1}, {"top_eV": 2.93, "neighbours_at_the_top_Å": "O 1.97, O 2.01, O 2.16, O 2.21, O 2.48, O 2.73, O 2.73, O 2.93", "next_site_eV": 2.25, "neighbours_there_Å": "O 2.02, O 2.06, O 2.08, O 2.24, O 2.34, O 2.37, O 2.42", "guest_moves_Å": 1.9, "film's_largest_move_Å": 2.0, "lesser_sites_passed": 2}, {"top_eV": 4.88, "top_is": "the highest point of a pull or a band, as no saddle converged", "neighbours_at_the_top_Å": "O 1.97, O 2.02, O 2.12, O 2.16, O 2.17, O 2.83, O 2.96", "next_site_eV": 2.57, "neighbours_there_Å": "O 2.03, O 2.04, O 2.08, O 2.20, O 2.22, O 2.24, O 2.75", "guest_moves_Å": 1.9, "film's_largest_move_Å": 2.0}, {"top_eV": 2.96, "neighbours_at_the_top_Å": "O 2.04, O 2.05, O 2.07, O 2.19, O 2.22, O 2.23, O 2.73", "next_site_eV": 1.92, "neighbours_there_Å": "O 2.05, O 2.11, O 2.12, O 2.17, O 2.21, O 2.29, O 2.48", "guest_moves_Å": 1.1, "film's_largest_move_Å": 1.7, "lesser_sites_passed": 2}, {"top_eV": 3.68, "neighbours_at_the_top_Å": "O 1.98, O 2.05, O 2.11, O 2.19, O 2.35, O 2.38", "next_site_eV": 1.43, "neighbours_there_Å": "O 1.99, O 2.09, O 2.09, O 2.10, O 2.17, O 2.27", "guest_moves_Å": 2.0, "film's_largest_move_Å": 2.4}], "film's_bonds_changed_at_the_end": {"broken": {"Zn–O": 15}, "made": {"Zn–O": 21}}, "lasting_change_in_the_film_eV": 0.74}}, "cell 2": {"search": "4 paths that a learned potential proposed, 331 pulls and 14 bands met 265 sites and 46 converged saddles, in 22,889 force calls, of which the last 4,686 gained little or nothing.", "barrier_eV": {"r²SCAN": 3.5, "r²SCAN+rVV10": 3.51, "PBEsol": 3.28, "HSE06": 3.57, "DD-PBE0": 3.61}, "r²SCAN": {"lowest_site": {"film's_bonds_changed": {"broken": {"Zn–O": 33}, "made": {"Zn–O": 30}}, "neighbours_Å": "O 1.98, O 2.00, O 2.14, O 2.21, O 2.31, O 2.31, O 2.96", "guest's_Bader_charge_e": 2.78, "cell's_moment_μB": 0, "film's_strain_energy_eV": 9.69, "atoms_within_3.6_Å_of_the_guest_xyz": "O -1.85 -0.68 0.19; O -0.42 1.91 0.43; O 1.73 0.08 -1.25; O -0.17 -0.10 2.20; O -0.87 0.45 -2.09; O 1.61 -1.58 0.52; Si 2.60 -1.19 -0.71; O -0.62 -2.86 -0.43; Zn -0.27 1.84 2.73; O 2.63 1.41 1.50; Si -3.42 -0.32 0.23; Zn -1.88 -2.76 1.10; Si -0.52 1.70 -3.08; Si -1.13 3.35 0.65"}, "highest_top": {"distance_from_the_lowest_site_Å": 9.0, "film's_bonds_changed_since_then": {"broken": {"Zn–O": 48}, "made": {"Zn–O": 43}}, "neighbours_Å": "O 1.90, O 1.94, O 2.18, O 2.19, O 2.38", "guest's_Bader_charge_e": 2.66, "cell's_moment_μB": 0, "film's_strain_energy_eV": 9.34, "atoms_within_3.6_Å_of_the_guest_xyz": "O -1.81 -0.05 0.56; O -0.26 -1.51 -1.19; O 1.71 1.31 -0.36; O 1.88 -1.00 0.53; O -0.40 2.04 1.17; Si 2.76 0.05 -0.43; Zn -1.34 -2.75 -0.19; Zn 1.64 2.25 1.36; O -1.04 -2.33 1.76; Si -3.29 -0.21 -0.08; O -2.05 2.07 -1.91; Zn -2.37 2.57 -0.03; O 2.90 -0.36 -1.98; O -0.43 0.77 3.46; Si -0.99 2.11 2.70"}, "hops": [{"top_eV": 2.11, "neighbours_at_the_top_Å": "O 2.03, O 2.04, O 2.12, O 2.13, O 2.28, O 2.40, O 2.53", "next_site_eV": 0.0, "neighbours_there_Å": "O 1.99, O 1.99, O 2.14, O 2.21, O 2.30, O 2.31", "guest_moves_Å": 0.0, "film's_largest_move_Å": 2.8}, {"top_eV": 2.49, "neighbours_at_the_top_Å": "O 1.90, O 2.07, O 2.11, O 2.12, O 2.32, O 2.47", "next_site_eV": 0.74, "neighbours_there_Å": "O 2.04, O 2.04, O 2.06, O 2.14, O 2.20, O 2.29", "guest_moves_Å": 3.7, "film's_largest_move_Å": 3.6, "lesser_sites_passed": 6}, {"top_eV": 2.57, "neighbours_at_the_top_Å": "O 2.05, O 2.13, O 2.13, O 2.19, O 2.20, O 2.31, O 2.81", "next_site_eV": 1.04, "neighbours_there_Å": "O 1.89, O 2.14, O 2.15, O 2.16, O 2.24, O 2.58, O 2.96", "guest_moves_Å": 2.3, "film's_largest_move_Å": 2.7, "lesser_sites_passed": 4}, {"top_eV": 2.63, "neighbours_at_the_top_Å": "O 1.94, O 2.08, O 2.09, O 2.27, O 2.39, O 2.48, O 2.62", "next_site_eV": 0.88, "neighbours_there_Å": "O 1.96, O 2.07, O 2.17, O 2.17, O 2.26, O 2.55, O 2.67", "guest_moves_Å": 1.1, "film's_largest_move_Å": 2.2, "lesser_sites_passed": 5}, {"top_eV": 3.14, "neighbours_at_the_top_Å": "O 1.91, O 2.15, O 2.16, O 2.18, O 2.19", "next_site_eV": 2.0, "neighbours_there_Å": "O 2.04, O 2.09, O 2.10, O 2.12, O 2.26, O 2.30, O 2.85", "guest_moves_Å": 2.7, "film's_largest_move_Å": 3.4, "lesser_sites_passed": 2}, {"top_eV": 3.5, "neighbours_at_the_top_Å": "O 1.90, O 1.94, O 2.18, O 2.19, O 2.38", "next_site_eV": 3.04, "neighbours_there_Å": "O 2.00, O 2.11, O 2.15, O 2.17, O 2.26, O 2.29, O 2.33", "guest_moves_Å": 3.0, "film's_largest_move_Å": 1.5, "lesser_sites_passed": 3}], "film's_bonds_changed_at_the_end": {"broken": {"Zn–O": 50}, "made": {"Zn–O": 47}}, "lasting_change_in_the_film_eV": 1.61}}}, "doubts": ["Some of these results are doubtful; see the notes after them."], "notes_on_the_results": {"doubts": ["In cell 2 the guest leaves the film damaged, so a lower way probably exists, which may be a collective one."]}, "run_times": ["further relaxations at one charge, in r²SCAN at the searches' cutoff, in our DFT code, 2 runs (113 atoms): 90 to 92 s each on one H100.", "a stretch of the search for hops, in r²SCAN at the searches' cutoff, in our DFT code, 5 runs (113 atoms): 418 to 1,422 s each on one H100.", "searches for saddles and their ends with a learned potential, and not DFT, 4 runs (113 atoms): 730 to 911 s each on one shared H100.", "single points in r²SCAN, with the search for lower states, in our DFT code, 8 runs (112 to 113 atoms): 174 to 1,574 s each on 8 vCPUs (AMD EPYC 9755).", "single points in r²SCAN, then r²SCAN+rVV10, then PBEsol, with the search for lower states, in our DFT code, 4 runs (113 atoms): 133 to 148 s each on 8 vCPUs (AMD EPYC 9755).", "single points in HSE06, then DD-PBE0, with the search for lower states, in our DFT code, 4 runs (113 atoms): 15 to 25 s each on one H100.", "relaxations of the film with the guest taken out, in r²SCAN at the searches' cutoff, in our DFT code, 2 runs (112 atoms): 578 to 1,501 s each on 4 vCPUs (AMD EPYC 9755).", "saddles from proposed paths, in r²SCAN at the searches' cutoff, in our DFT code (113 atoms): 91 s on one H100.", "bands that could complete a lower chain, in r²SCAN at the searches' cutoff, in our DFT code (113 atoms): 42 s on one H100."]}